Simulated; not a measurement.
{"formula": "Co2ZnAl", "space_group": "P4/mmm", "property": "electric field gradients and quadrupole couplings", "method": {"name": "r²SCAN", "program": "dft", "known_error": "In our tests on 74 crystals, none a known magnet or with a U, 83 quadrupole couplings lay typically 10% from the measured ones, but small ones can be far off, and in four salts with nearly degenerate d orbitals Fe's Mössbauer splittings were mostly 1.6 to 3 times too large."}, "notes": ["The gradients are for atoms at rest. Vzz is the tensor's principal value of largest size. A coupling is the size of eQVzz/h, for the isotope's tabulated quadrupole moment Q (Stone, IAEA, INDC(NDS)-0833, 2021).", "The gradients are those of the magnetic state, whose order, uneven filling of the orbitals or slight distortion can give a site a gradient or an asymmetry that the structure's symmetry forbids. Where it makes a site's atoms differ, the largest is given. An NQR line leaves out the hyperfine field of that order, which would split it.", "The remaining notes are on the crystal's structure and ground state.", "r²SCAN puts the magnetic metals Cr, Fe and Co too low in energy beside many of their compounds, so one that has been made can seem unstable, most of all where that element is among its competing phases.", "r²SCAN can give a metal moments that are too large, or that the real one lacks, and can choose the wrong order."], "caution": "Some of these results are doubtful; see the notes after them.", "structure": {"cell": {"a": 2.834, "c": 5.736}, "sites": [["Co", "2g", 0, 0, 0.2533], ["Zn", "1c", 0.5, 0.5, 0], ["Al", "1d", 0.5, 0.5, 0.5]], "relaxed_in": "r²SCAN", "starting_structure": "a calculated one from the Alexandria database"}, "values": {"sites": {"Co": {"Vzz_1e21_V_per_m2": 0.76, "asymmetry": 0.0, "isotope": "59Co", "quadrupole_coupling_size_MHz": 7.74, "highest_NQR_line_MHz": 1.66}, "Zn": {"Vzz_1e21_V_per_m2": -0.16, "asymmetry": 0.0, "isotope": "67Zn", "quadrupole_coupling_size_MHz": 0.46, "highest_NQR_line_MHz": 0.138}, "Al": {"Vzz_1e21_V_per_m2": -0.03}}}, "ground_state": {"method": "r²SCAN", "program": "dft", "energy_above_hull_meV_per_atom": 88, "magnetic_order": "antiferromagnetic"}, "notes_on_the_results": {"notes": ["By Löwdin's projections, Al's p orbital along the axis of Vzz holds 0.98 electrons, and the two across it 0.82 each on average. These counts move charge from anions to cations, so they compare only between sites with like neighbours, and to about 0.03 electron. In our tests an imbalance of under 0.2 electron followed the gradient poorly.", "At Co and Zn, a coarser mesh of k-points may change the gradient by up to a quarter, or by 0.04 × 10²¹ V/m² where it is small.", "At Al the asymmetry comes out as 0.00, with Vzz along c, and 27Al's coupling and highest NQR line as 0.114 and 0.034 MHz. Only Vzz is given as a value, and it shows only that the gradient is near zero, since in a metal so small a one may be mostly the k-mesh's noise."]}, "run_times": {"this_property": ["r²SCAN single point with electric field gradients, 2 runs (8 atoms, spin-polarised): 38 s (2,048 k-points) and 44 s (4,000 k-points) on 16 vCPUs (AMD EPYC).", "r²SCAN single point (8 atoms, 2,304 k-points, spin-polarised): 28 s on 16 vCPUs (AMD EPYC).", "Together these used 29 vCPU-minutes."]}}